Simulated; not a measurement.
{"material": "amorphous Ge₁₉Se₇₂S₉", "nominal_atomic_percent": {"Ge": 19.0, "S": 9.0, "Se": 72.0}, "how_its_cells_were_made": "A learned potential (a NEP) cooled 6 melts of about 100 atoms (starting temperature 1200 K) at 0.7 K/ps, under 0.3 GPa, and another, PET-MAD, annealed them. VASP, in r²SCAN+rVV10 without spin, then relaxed each glass's atoms and volume at 0 K. The melts were cooled under a load, which was chosen to bring six trial glasses near their measured densities. So fast a quench leaves more disorder than a real glass has, and the composition may really crystallise or unmix.", "cell": "Number 4 of 6. One cell's values scatter about the glass's.", "atoms_in_the_cell": {"Ge": 19, "S": 9, "Se": 72}, "structure": {"method": "A learned potential's quench, last relaxed in r²SCAN+rVV10 by our DFT code.", "cubic_cell_side_angstrom": 14.584, "positions_angstrom": {"Ge": [[13.17, 1.49, 6.45], [3.29, 11.37, 6.07], [1.29, 5.62, 13.1], [11.28, 6.15, 3.78], [8.67, 8.47, 13.43], [7.86, 1.19, 0.22], [11.73, 4.4, 10.19], [11.88, 13.64, 7.68], [8.02, 7.85, 4.22], [4.05, 13.5, 8.83], [12.14, 13.91, 12.75], [4.74, 9.09, 3.4], [2.94, 8.26, 11.63], [8.36, 4.16, 4.41], [5.89, 9.57, 11.79], [10.83, 2.45, 13.38], [3.63, 2.16, 10.15], [1.9, 5.12, 4.29], [11.09, 7.08, 0.16]], "S": [[3.7, 10.09, 1.68], [6.75, 0.42, 12.99], [3.9, 9.3, 5.46], [11.83, 1.77, 0.68], [3.8, 10.3, 12.03], [3.83, 7.61, 9.69], [6.0, 13.62, 9.95], [8.83, 3.12, 14.16], [0.46, 6.24, 11.12]], "Se": [[13.42, 0.54, 14.36], [7.07, 7.89, 6.39], [6.42, 8.8, 13.98], [7.49, 14.3, 8.46], [2.67, 14.57, 10.46], [2.27, 6.06, 6.47], [0.92, 11.82, 5.72], [2.27, 6.67, 2.53], [14.4, 5.82, 0.38], [4.13, 13.66, 2.37], [14.24, 4.4, 3.85], [7.52, 11.16, 11.18], [11.06, 11.92, 13.53], [10.66, 4.23, 5.01], [9.08, 9.39, 11.27], [13.36, 12.04, 2.06], [7.04, 9.69, 3.1], [14.4, 11.39, 12.49], [12.19, 6.74, 7.7], [12.19, 4.2, 12.54], [1.61, 3.26, 13.02], [11.01, 11.74, 2.7], [13.29, 7.77, 14.2], [0.16, 9.81, 4.89], [0.61, 8.46, 11.37], [11.13, 5.24, 1.63], [4.98, 12.95, 5.52], [2.36, 2.74, 8.23], [7.25, 4.23, 6.51], [13.86, 13.31, 11.21], [9.93, 9.05, 0.77], [14.07, 14.54, 8.02], [5.96, 7.68, 10.29], [3.41, 11.25, 8.48], [3.96, 0.11, 6.76], [3.31, 6.83, 13.48], [13.33, 0.77, 4.17], [11.4, 6.75, 9.92], [10.36, 8.25, 4.36], [12.3, 10.38, 12.23], [7.65, 5.87, 2.91], [1.82, 2.18, 2.52], [13.49, 6.58, 4.51], [5.79, 2.42, 9.25], [13.72, 3.73, 6.97], [8.41, 6.16, 7.2], [9.67, 6.37, 12.97], [9.86, 3.4, 9.12], [8.85, 12.45, 8.04], [0.99, 0.32, 3.69], [8.22, 4.71, 10.24], [3.74, 4.45, 7.29], [10.12, 13.83, 2.92], [13.35, 9.85, 8.79], [3.71, 14.33, 0.14], [13.75, 3.49, 9.34], [14.25, 7.83, 7.92], [14.28, 10.0, 2.5], [7.03, 2.99, 11.23], [4.6, 6.75, 2.95], [7.89, 1.91, 3.68], [10.57, 0.78, 11.74], [10.68, 12.77, 9.53], [9.08, 13.81, 0.73], [12.03, 11.96, 6.0], [3.25, 3.17, 4.12], [10.84, 0.97, 6.71], [5.54, 13.3, 13.68], [3.82, 3.34, 12.2], [2.65, 11.83, 2.53], [11.56, 10.1, 7.3], [6.34, 1.94, 1.92]]}}, "density": {"method": "The volume that VASP's r²SCAN+rVV10 gave after the learned potential's quench.", "known_error": "It was about 4% under the measured density in 32 chalcogenide glasses and films.", "g_per_cm3": 3.94}, "thermal_conductivity": {"method": "Calculated by the harmonic theory of Allen and Feldman, in r²SCAN+rVV10 without spin, by our plane-wave PAW DFT code. That relaxed the cell's atoms again at its volume, to 0.003 eV/Å, and found its force constants by perturbation theory, at 300 eV and Γ. They were interpolated to 4×4×4 wavevectors, with the long-ranged forces of the Born charges. A mode's diffusivity sums its couplings to the others by the heat flux, and we gave that sum's delta function a Gaussian's standard deviation of 0.4 meV, which is four spacings of the lower half of the modes. The modes have Bose–Einstein statistics, and the structure is frozen at every temperature. Anharmonicity, the long free paths of sound waves, any electrons' heat and a film's interfaces are left out.", "known_error": "It usually reads low, and it failed its check on changes. For about 35 chalcogenide glasses and films at room temperature, it gave a median of about 0.75 of the measured value, and 0.6 to 1.15 for eight in ten. Most bulk selenides read about 0.7, as did Ge₂Sb₂Te₅, the best-measured film, while one laboratory's films and two Te-rich glasses mostly read high. It followed the changes among bulk Ge–Ga–Se glasses, but among like tellurides it did worse than assuming none. Other temperatures are unchecked, and many such glasses soften or crystallise below 600 K.", "cautions": ["Some of these results are doubtful; see the notes after them."], "at_300_k_w_per_m_k": 0.135, "along_x_y_and_z_at_300_k_w_per_m_k": [0.159, 0.137, 0.108], "by_temperature_w_per_m_k": {"100 K": 0.122, "150 K": 0.129, "200 K": 0.132, "250 K": 0.134, "300 K": 0.135, "400 K": 0.136, "500 K": 0.136, "600 K": 0.136}, "notes_on_the_results": {"cautions": ["In this cell, some interpolated modes away from Γ are imaginary, and are left out."]}}, "dielectric_response": {"method": "Perturbation theory in r²SCAN+rVV10 by our DFT code, on one shifted k-point, with the ions' part from the harmonic modes at Γ. One soft mode can dominate that part in a cell.", "known_error": "These weren't checked against measurements, and defect levels in a quenched cell's gap can inflate them. In 99 chalcogenide cells the electronic constant was a median 6% above that of a method in VASP, and the static one 9%.", "electronic_dielectric_constant": 6.0, "static_dielectric_constant": 7.67, "mean_born_charges_e": {"Ge": 2.39, "S": -1.14, "Se": -0.49}}, "run_times": ["r²SCAN+rVV10 relaxation, perturbation theory with a field and Allen–Feldman sums in our DFT code (100 atoms): 1,228 s on 16 vCPUs (AMD EPYC)."]}